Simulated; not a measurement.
{"formula": "TiNb2O7", "space_group": "Cm", "property": "effective masses", "method": {"name": "r²SCAN without spin–orbit coupling or phonons, as the bare bands' conductivity masses, averaged over each edge's carriers at 300 K", "program": "The DFT code and BoltzTraP2 26.3.1", "known_error": "We have no test on bands as narrow as its holes', whose masses depend strongly on the functional, and whose real carriers often hop as small polarons, while in our tests the electrons' masses of 12 semiconductors were 8% off HSE06's."}, "notes": ["A carrier's mass is the harmonic mean over directions.", "The distance to the next band is the least at one k-point, among the states within 0.1 eV of the edge.", "A density-of-states mass gives the effective density of states at 300 K, and can lie under the conductivity mass where a band isn't parabolic.", "Values are capped at 50 mₑ. A heavier mass is only rough, and the interpolation's noise can make it far too light.", "Coordinates of k are in the reciprocal axes of the conventional cell.", "The remaining notes are on the crystal's structure and ground state.", "The gap in r²SCAN is typically 20 to 30% too narrow, by our tests."], "structure": {"cell": {"a": 20.367, "b": 3.803, "c": 11.987, "beta": 120.18}, "sites": [["Ti", "2a", 0, 0, 0], ["Ti", "2a", 0.1025, 0, 0.3494], ["Ti", "2a", 0.5156, 0, 0.6178], ["Nb", "2a", 0.6212, 0, 0.9738], ["Nb", "2a", 0.6968, 0, 0.6156], ["Nb", "2a", 0.7304, 0, 0.3474], ["Nb", "2a", 0.8146, 0, 0.9865], ["Nb", "2a", 0.891, 0, 0.6313], ["Nb", "2a", 0.9228, 0, 0.3564], ["O", "2a", 0.0191, 0, 0.3706], ["O", "2a", 0.0592, 0, 0.1827], ["O", "2a", 0.1006, 0, 0.9844], ["O", "2a", 0.183, 0, 0.5665], ["O", "2a", 0.2128, 0, 0.3654], ["O", "2a", 0.3063, 0, 0.9855], ["O", "2a", 0.407, 0, 0.6091], ["O", "2a", 0.4367, 0, 0.4081], ["O", "2a", 0.5197, 0, 0.9919], ["O", "2a", 0.559, 0, 0.788], ["O", "2a", 0.5995, 0, 0.6016], ["O", "2a", 0.6366, 0, 0.3892], ["O", "2a", 0.6843, 0, 0.175], ["O", "2a", 0.7097, 0, 0.9732], ["O", "2a", 0.7594, 0, 0.7883], ["O", "2a", 0.7855, 0, 0.5713], ["O", "2a", 0.8345, 0, 0.4027], ["O", "2a", 0.8605, 0, 0.184], ["O", "2a", 0.9106, 0, 1.0006], ["O", "2a", 0.9366, 0, 0.802], ["O", "2a", 0.9831, 0, 0.5844]], "relaxed_in": "r²SCAN", "starting_structure": "a calculated one from the Alexandria database"}, "values": {"electron_mass_mₑ": 0.95, "electron_masses_by_direction_mₑ": {"along b": 0.52, "at 4° from [10−1]": 1.3, "at 25° from the normal to the ab plane": 2.1}, "electron_density_of_states_mass_mₑ": 1.1, "effective_density_of_conduction_states_at_300_K_per_cm3": 2.8e+19, "conduction_bottom_at": "Γ", "distance_to_the_next_conduction_band_eV": 0.22, "hole_mass_mₑ": 14, "hole_masses_by_direction_mₑ": {"along b": 4.9, "at 5° from [10−1]": "over 50", "at 27° from the normal to the ab plane": "over 50"}, "hole_density_of_states_mass_mₑ": 10, "effective_density_of_valence_states_at_300_K_per_cm3": 8.2e+20, "valence_top_at": "zone-boundary point k = (0.5, 0.5, −0.5)", "distance_to_the_next_valence_band_eV": 0.07}, "ground_state": {"method": "r²SCAN", "program": "dft", "energy_above_hull_meV_per_atom": 8, "magnetic_order": "none"}, "notes_on_the_results": {"notes": ["Holes, whose edge lies at the zone-boundary point k = (0.5, 0.5, −0.5): 4.87 mₑ along b, 82 at 5° from [10−1] and 220 at 27° from the normal to the ab plane, with a harmonic mean of 13.5. Their density-of-states mass, with all bands and valleys, is 10.2 mₑ. At the edge's own wavevector, the next band lies 0.14 eV lower. Among the states within 0.1 eV of the edge, that vertical distance falls to about 0.07 eV."]}, "run_times": {"this_property": ["r²SCAN single point with band energies, 5 runs (30 atoms, 24 k-points): from 21 s (bands at 43 k-points) to 90 s (bands at 259 k-points) on 16 vCPUs (AMD EPYC), summing to 5.5 min.", "BoltzTraP2, band interpolation and Boltzmann transport (30 atoms, 8 bands, 492 irreducible k-points): 5 s on 4 vCPUs (Intel Xeon).", "Together these used 88 vCPU-minutes."]}}